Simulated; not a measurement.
{"formula": "KH", "space_group": "Fm-3m", "property": "point defect", "of": {"defect": "Sr on K's site"}, "method": {"name": "r²SCAN supercell at one k-point, searched from several starting structures in PBEsol, corrected for its size, and set against HSE06's band edges", "program": "VASP 6.6.1, with our DFT code for the band edges and the permittivity, and pydefect 0.10.1 for the correction", "known_error": "Twenty donors' levels were 0.15 eV from measured ones on average, but the seven deeper than 0.1 eV were 0.4 off and the worst 1.4; formation energies were 0.5 eV off for Schottky and Frenkel pairs, nearly all in halides, and a like calculation of neutral oxygen vacancies was 0.8 eV off."}, "notes": ["Charges from +1 to −1 were calculated, in a supercell of 54 atoms whose images lie 12.0 Å apart. There, at one mean-value k-point, away from Γ, VASP relaxed nine defect structures with PBEsol, and then, with r²SCAN, the best at each charge that the defect held. A relaxation stops, often at its first step in the second functional, once it is predicted to gain under 4 meV more in the first or 8 meV in the second, and that gain is counted. One that runs out of steps may have up to 50 meV left. The size correction (after Kumagai and Oba) uses a static permittivity of 7.1.", "The remaining notes are on the crystal's structure and ground state.", "The gap in r²SCAN is typically 20 to 30% too narrow, by our tests."], "caution": "Some of these results are doubtful; see the notes after them.", "values": {"host_band_gap_eV": 4.5, "stable_charges": [1, 0], "transition_levels": [{"charges": "+1/0", "above_valence_band_eV": 4.28, "below_conduction_band_eV": 0.22, "kind": "probably a shallow donor"}], "formation_energy_with_fermi_level_at_valence_band_top_eV": {"+1": -2.71, "0": 1.57}, "formation_energy_with_fermi_level_in_mid_gap_eV": -0.46, "growth_for_these_energies": {"chemical_potentials_from_elements_at_0_K_eV": {"Sr": -0.82, "K": 0.0}, "in_equilibrium_with": ["elemental K", "solid SrH₂ from the Materials Project"]}, "unpaired_electrons": {"+1": 0, "0": 1}}, "structure": {"cell": {"a": 5.658}, "sites": [["K", "4a", 0, 0, 0], ["H", "4b", 0.5, 0.5, 0.5]], "relaxed_in": "r²SCAN", "starting_structure": "a measured one from the Crystallography Open Database"}, "ground_state": {"method": "r²SCAN", "program": "our DFT code", "energy_above_hull_meV_per_atom": 0, "magnetic_order": "none"}, "repeats": [{"of": "the study of a defect", "report": ["With r²SCAN, our DFT code recomputed the charge states that are stable or nearly so, on VASP's structures, with its own PAW files and elemental energies. The conditions of growth, the permittivity and HSE06's shift of the band edges weren't recomputed. Our DFT code's orbitals weren't examined, so VASP's runs decide which states count, and which of them move with a band edge. VASP's values are in brackets. Counting from the valence-band top, it has (+1/0) at 4.29 eV (4.28 eV). The defect's formation energy in mid-gap is −0.43 eV (−0.46 eV), and its emission peaks at 3.92 eV (3.92 eV). The band is 0.32 eV wide (0.32 eV) at 300 K. The light is that of the transition that was picked from VASP's levels, and its relaxation is 0.36 eV (0.37 eV).", "VASP finds no acceptor level, and the states that our DFT code repeated give none.", "The light's figures are only for information in both codes.", "The repeat doesn't remove any doubt that the notes give."], "run_times": {"this_calculation": ["Our DFT code, r²SCAN single point, 4 runs (54 atoms, 1 k-point): from 6 s to 34 s (spin-polarised) on 4 vCPUs (Intel Xeon), summing to 74 s.", "pydefect, finite-size charge corrections, 2 runs: 2 s each on 4 vCPUs (Intel Xeon).", "Our DFT code, r²SCAN single point with band energies (2 atoms, 7×7×7 k-mesh, bands at 26 k-points): 3 s on 4 vCPUs (Intel Xeon).", "Together these used 5.4 vCPU-minutes."]}}], "notes_on_the_results": {"notes": ["Aligned by the mean electrostatic potential, HSE06's valence-band top lies 0.46 eV below r²SCAN's, and its conduction-band bottom 0.17 eV above r²SCAN's, whose gap is 3.87 eV with the supercell's settings. Unless it is said below, a deep level stays put while those edges move, so its depth changes by that edge's shift.", "At a charge of 0 the electron has a wide orbital made of the band's own states, so that electron's energy is counted from the conduction-band bottom, and moves with it from r²SCAN to HSE06.", "At a charge of +1, it has 6 H at 2.53 Å, where K had 6 H at 2.83 Å. At a charge of 0, with one unpaired electron and 32% of the atoms' spin on one Sr and four K, it has 6 H at 2.55 Å, where K had 6 H at 2.83 Å.", "By these energies the crystal can't form from H₂ at 1000 K and 1 bar (−0.71 eV for H), so the growth that needs the least of that gas is taken, whether or not it is the best.", "The following capture's numbers are only for information, and aren't settled, since a carrier has a wide orbital, which so small a cell confines. At a charge of 0 the defect can capture a hole from the valence-band top, which frees 4.28 eV. The atoms then move, by 0.4 amu^½ Å in mass-weighted distance, and give 0.37 eV to phonons, so the emission peaks at 3.92 eV. Of that relaxation, 0.35 eV is the correction for the cell's size, mostly for the ions' polarisation beyond it. The motion and its forces are only those within the cell. They relax too little within the cell for the phonons' energy to be told from noise, but by a classical estimate the band is 0.32 eV wide at half its height at 300 K. As it came, that energy is 80 meV, for a Huang–Rhys factor of 4.6, which is only for information. The two states' parabolas cross 10.5 eV up, which is the classical barrier to capture without light. Any error in HSE06's gap passes into these energies.", "At a charge of −1 the extra electrons spread widely from each of the search's usual starting structures that settled in PBEsol, whose conduction band lies too low. So three distorted starting structures were relaxed again at a k-point where that band lies 0.73 eV higher. None gave a settled structure with those electrons localised in the gap. A DX centre isn't ruled out.", "With the Fermi level less than 2.71 eV above the valence-band top its energy is below zero, so it would form until it had pushed the Fermi level back.", "The level (+1/0) is probably shallow, since nearly all of its depth is the correction for the cell's size. Only the nearest neighbours are listed, so longer bonds may be left out. HSE06 often makes so wide a gap too narrow, by a few tenths of an eV or, in the widest, by over 2 eV, so levels may lie further from one edge or both than is given, and one just inside the true gap may be missed. The edges' error also passes into the formation energies of charged states, and of those with a shallow or localised carrier.", "The remaining notes are on the crystal's structure and ground state.", "Learned potentials relaxed some other structures of this formula and put them higher, and DFT didn't calculate them, so one may still be lower."]}, "run_times": {"this_property": ["Our DFT code, r²SCAN single point, 2 runs (2 atoms): 2 s (9×9×9 k-mesh) and 4 s (6×6×6 k-mesh) on 4 vCPUs.", "Our DFT code, HSE06 single point with band energies (2 atoms, 5×5×5 k-mesh, bands at 1 k-point): 2 s on 16 vCPUs (Intel Xeon).", "Our DFT code, r²SCAN single point with band energies (2 atoms, 7×7×7 k-mesh, bands at 4 k-points): 6 s on 4 vCPUs (Intel Xeon).", "Our DFT code, r²SCAN DFPT Γ-point phonons, permittivity and Born charges with their ground state (2 atoms, 6×6×6 k-mesh, further k-points of its own for the field's response): 10 s on 4 vCPUs (Intel Xeon).", "pydefect, finite-size charge corrections, 10 runs: 2 to 3 s each on 4 vCPUs, summing to 26 s.", "Its runs, timed or not, include those on the perfect crystal, and any on an element, but not those behind its hull of competing phases."]}}